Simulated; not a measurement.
{"formula": "Sm(OH)2Cl", "space_group": "Pnma", "property": "orbital make-up of the electronic states", "method": {"name": "r²SCAN, with Löwdin's projections of the states", "program": "our DFT code", "known_error": "In our tests on 61 crystals, our DFT code and VASP agreed within 0.05 eV on a centre and 1 point on a share nine times in ten, but another choice of orbitals often changes a share by 10 to 60% of itself, and typically moves a centre by 0.1 eV, or by 0.3 for an early metal's d and 0.7 for a metal's p."}, "notes": ["Our DFT code projects the states on free atoms' orbitals, made orthogonal by Löwdin's method, and our own script averages over energy, so counts and shares are approximate.", "A shell's centre is the mean energy of the middle 80% of its filled states, over all its element's atoms, and its marks are the means around their 10% and 90% points. Its count includes its share of the bonds, so a formally empty shell has one too.", "What a shell has below the lowest energy that is counted, as in the 2s bands of N, O and F, is left out, so its count can be short.", "Energies are from the valence-band top, and states are counted down to −12 eV. A shell may have gaps between its marks, so its centre is a mean and needn't be a level. Weight in a distant band can pull a mark far out, and the centre too.", "The shares of the highest filled and the lowest empty state are means over any states that are degenerate with them. Those within 0.3 eV can differ, since a flatter band nearby can outweigh that state.", "The rest of the states lies in shells that aren't named, such as most elements' outer s, or in no orbital, as between the atoms. Most metals' empty p shells aren't projected on, so their neighbours' counts and shares take in part of that weight.", "The d shell of Sm is wide enough to take in part of the neighbours' states, so its weight in the filled states can be too high.", "The remaining notes are on the crystal's structure and ground state.", "Sm is calculated as trivalent, with its 4f electrons held in the core, so their moment and levels are left out. Its PAW file is pslibrary's, regenerated with an added f projector that was set by agreement with VASP.", "Sm's empty 4f level may really lie below the conduction band, and narrow the gap.", "The gap in r²SCAN is usually too narrow, unless a real 4f level lies inside it."], "structure": {"cell": {"a": 12.663, "b": 3.752, "c": 6.263}, "sites": [["Sm", "4c", 0.0609, 0.25, 0.2483], ["O", "4c", 0.0444, 0.25, 0.6332], ["O", "4c", 0.4184, 0.25, 0.5003], ["H", "4c", 0.1136, 0.25, 0.6988], ["H", "4c", 0.3475, 0.25, 0.4432], ["Cl", "4c", 0.2809, 0.25, 0.9092]], "relaxed_in": "r²SCAN", "starting_structure": "a measured one from the Crystallography Open Database"}, "values": {"filled_shells": {"Sm 5d": {"electrons_per_atom": 1.2, "centre_eV": -2.57, "lower_mark_eV": -5.4, "upper_mark_eV": -1.1}, "O 2p": {"electrons_per_atom": 4.9, "centre_eV": -2.53, "lower_mark_eV": -5.4, "upper_mark_eV": -0.7}, "H 1s": {"electrons_per_atom": 0.3, "centre_eV": -5.25, "lower_mark_eV": -5.7, "upper_mark_eV": -3.9}, "Cl 3p": {"electrons_per_atom": 5.5, "centre_eV": -1.34, "lower_mark_eV": -2.6, "upper_mark_eV": -0.5}}, "shares_within_0.3_eV_of_the_valence_band_top_percent": {"Cl 3p": 62, "O 2p": 36, "the rest": 1}, "shares_within_0.3_eV_of_the_conduction_band_bottom_percent": {"Sm 5d": 78, "H 1s": 4, "O 2p": 3, "Cl 3p": 2, "the rest": 13}, "shares_of_the_highest_filled_state_percent": {"Cl 3p": 64, "O 2p": 34, "the rest": 1}, "shares_of_the_lowest_empty_state_percent": {"Sm 5d": 76, "H 1s": 5, "O 2p": 3, "Cl 3p": 1, "the rest": 15}}, "ground_state": {"method": "r²SCAN", "program": "our DFT code", "energy_above_hull_meV_per_atom": 0, "magnetic_order_without_4f_moments": "none"}, "run_times": {"this_property": ["Our DFT code, r²SCAN single point with density of states (24 atoms, 84 k-points, 675-point k-mesh for the density of states): 27 s on 16 vCPUs (AMD EPYC)."]}}